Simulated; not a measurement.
{"formula": "KY2MnO5", "space_group": "Immm", "property": "effective masses", "method": {"name": "r²SCAN+U without spin–orbit coupling or phonons, as the bare bands' conductivity masses, averaged over each edge's carriers at 300 K", "program": "The DFT code and BoltzTraP2 26.3.1", "known_error": "We have no test on magnets, whose masses depend strongly on the functional and the U."}, "notes": ["A carrier's mass is the harmonic mean over directions.", "The distance to the next band is the least at one k-point, among the states within 0.1 eV of the edge.", "The masses are averaged over magnetic domains.", "The moments are held in their order, which a real crystal may have lost at 300 K. Another order, even of nearly the same energy, can halve or double a heavy mass.", "These masses can depend strongly on the U, and with the same U two codes differed by a quarter in one of our tests. Real carriers in such a crystal may hop as small polarons, which are left out.", "The remaining notes are on the crystal's structure and ground state.", "In our tests on oxides, the gap in r²SCAN with a U missed measured ones by 0.5 eV on average, and was about as often too wide as too narrow.", "r²SCAN+U can choose the wrong magnetic order, or give one to a crystal that really has none."], "caution": "Some of these results are doubtful; see the notes after them.", "structure": {"cell": {"a": 3.678, "b": 5.832, "c": 11.294}, "sites": [["K", "2a", 0, 0, 0], ["Y", "4j", 0.5, 0, 0.2871], ["Mn", "2c", 0.5, 0.5, 0], ["O", "2d", 0.5, 0, 0.5], ["O", "8l", 0, 0.2276, 0.351]], "relaxed_in": "r²SCAN+U (U = 1.7 eV on Mn)", "starting_structure": "a calculated one, made by putting other elements into a structure from the Materials Project or the Crystallography Open Database and relaxing it with the learned potential PET-OMat"}, "values": {"electron_mass_mₑ": 1.0, "electron_masses_by_direction_mₑ": {"along a": 0.42, "along c": 2.4, "along b": 7.9}, "electron_density_of_states_mass_mₑ": 1.7, "effective_density_of_conduction_states_at_300_K_per_cm3": 5.8e+19, "distance_to_the_next_conduction_band_of_its_spin_eV": 2.03, "hole_mass_mₑ": 2.9, "hole_masses_by_direction_mₑ": {"along c": 1.4, "along b": 4.1, "along a": 10}, "hole_density_of_states_mass_mₑ": 4.8, "effective_density_of_valence_states_at_300_K_per_cm3": 2.6e+20, "distance_to_the_next_valence_band_of_its_spin_eV": 1.05}, "ground_state": {"method": "r²SCAN+U", "program": "dft", "energy_above_hull_meV_per_atom": 32, "magnetic_order": "antiferromagnetic"}, "notes_on_the_results": {"notes": ["The gap of these bands, 0.87 eV, is well under HSE06's, 2.27, but HSE06 can overstate the gaps of such compounds, so either may be the nearer.", "The magnetic cell is twice as large as the crystal's primitive cell. That folds the bands, so the next band can be the same one, brought from another wavevector."]}, "run_times": {"this_property": ["r²SCAN+U single point with band energies, 5 runs (18 atoms, 180 k-points, spin-polarised): from 26 s (bands at 67 k-points) to 57 s (bands at 292 k-points) on 16 vCPUs (Intel Xeon), summing to 3.9 min.", "BoltzTraP2, band interpolation and Boltzmann transport (18 atoms, 4 bands, 581 irreducible k-points): 6 s on 4 vCPUs (AMD EPYC).", "Together these used 62 vCPU-minutes."]}}